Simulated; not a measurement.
{"formula": "Hg3PCl3", "space_group": "P-3m1", "property": "orbital make-up of the electronic states", "method": {"name": "r²SCAN+rVV10, with Löwdin's projections of the states", "program": "our DFT code", "known_error": "In our tests on 61 crystals, our DFT code and VASP agreed within 0.05 eV on a centre and 1 point on a share nine times in ten, but another choice of orbitals often changes a share by 10 to 60% of itself, and typically moves a centre by 0.1 eV, or by 0.3 for an early metal's d and 0.7 for a metal's p."}, "notes": ["Our DFT code projects the states on free atoms' orbitals, made orthogonal by Löwdin's method, and our own script averages over energy, so counts and shares are approximate.", "A shell's centre is the mean energy of the middle 80% of its filled states, over all its element's atoms, and its marks are the means around their 10% and 90% points. Its count includes its share of the bonds, so a formally empty shell has one too.", "Energies are from the valence-band top, and states are counted down to −17 eV. A shell may have gaps between its marks, so its centre is a mean and needn't be a level. Weight in a distant band can pull a mark far out, and the centre too.", "The shares of the highest filled and the lowest empty state are means over any states that are degenerate with them. Those within 0.3 eV can differ, since a flatter band nearby can outweigh that state.", "These states are calculated without spin–orbit coupling, which would split Hg 5d.", "The remaining notes are on the crystal's structure and ground state.", "The gap in r²SCAN+rVV10 is typically 20 to 30% too narrow, by our tests."], "caution": "Some of these results are doubtful; see the notes after them.", "structure": {"cell": {"a": 7.599, "c": 7.333}, "sites": [["Hg", "1a", 0, 0, 0], ["Hg", "2d", "1/3", "2/3", 0.0377], ["Hg", "3f", 0.5, 0, 0.5], ["P", "2d", "1/3", "2/3", 0.3649], ["Cl", "6i", 0.1735, 0.8265, 0.8108]], "relaxed_in": "r²SCAN+rVV10", "starting_structure": "a calculated one, made by putting other elements into a structure from the Materials Project or the Crystallography Open Database and relaxing it with the learned potential PET-OMat"}, "values": {"filled_shells": {"Hg 5d": {"electrons_per_atom": 9.9, "centre_eV": -5.49, "lower_mark_eV": -6.3, "upper_mark_eV": -4.3}, "P 3p": {"electrons_per_atom": 4.1, "centre_eV": -2.0, "lower_mark_eV": null, "upper_mark_eV": -0.2}, "Cl 3p": {"electrons_per_atom": 5.7, "centre_eV": -1.82, "lower_mark_eV": -4.5, "upper_mark_eV": -0.4}}, "shares_within_0.3_eV_of_the_valence_band_top_percent": {"Cl 3p": 52, "P 3p": 31, "Hg 5d": 11, "the rest": 7}, "shares_within_0.3_eV_of_the_conduction_band_bottom_percent": {"Cl 3p": 15, "Hg 5d": 4, "P 3p": 2, "the rest": 79}, "shares_of_the_highest_filled_state_percent": {"Cl 3p": 71, "Hg 5d": 12, "P 3p": 8, "the rest": 9}, "shares_of_the_lowest_empty_state_percent": {"Cl 3p": 13, "Hg 5d": 4, "the rest": 83}}, "ground_state": {"method": "r²SCAN+rVV10", "program": "our DFT code", "energy_above_hull_meV_per_atom": 37, "magnetic_order": "none"}, "notes_on_the_results": {"notes": ["Part of P 3p lies far down, among the s bands, which pull its lower mark down to −6.5 eV, so that isn't given as a value.", "The rest of the states lies in shells that aren't named, such as most elements' outer s, or in no orbital, as between the atoms. At the conduction-band bottom it is so large that the named shells are a poor description. Most metals' empty p shells aren't projected on, so their neighbours' counts and shares take in part of that weight."]}, "run_times": {"this_property": ["Our DFT code, r²SCAN+rVV10 single point with density of states (14 atoms, 4×4×4 k-mesh, 648-point k-mesh for the density of states): 37 s on 16 vCPUs (Intel Xeon)."]}}